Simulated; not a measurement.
{"formula": "Y8P3OS4", "space_group": "R-3m", "property": "plasma frequency and Fermi velocity", "method": {"name": "r²SCAN", "program": "The DFT code and BoltzTraP2 26.3.1", "known_error": "In our tests on 28 metals, its plasma frequencies missed the measured ones by 13% in the median and were mostly too high, most of all in the magnets Fe and FeSn, at 1.7 and 2.6 times the measured."}, "notes": ["BoltzTraP2 interpolated the bands from 10425 irreducible k-points. The sums over the Fermi surface are at 300 K, without spin–orbit coupling. The plasma frequency is Drude's, unscreened. All electrons are taken to have one mean free path λ, which isn't calculated. Correlations that make electrons heavier are left out."], "structure": {"cell": {"a": 7.769, "c": 19.239}, "sites": [["Y", "6c", 0, 0, 0.2474], ["Y", "18h", 0.1611, 0.8389, 0.5776], ["P", "9d", 0.5, 0, 0.5], ["O", "3b", 0, 0, 0.5], ["S", "3a", 0, 0, 0], ["S", "9e", 0.5, 0, 0]], "relaxed_in": "r²SCAN", "starting_structure": "a calculated one from the Alexandria database"}, "values": {"plasma_frequency_eV": 3.97, "rms_fermi_velocity_1e5_m_per_s": 6.18, "resistivity_times_mean_free_path_1e-16_ohm_m2": 20.7, "lowest_plasma_frequency_eV": 3.58, "highest_plasma_frequency_eV": 4.15, "resistivity_times_mean_free_path_along_best_axis_1e-16_ohm_m2": 19.2, "resistivity_times_mean_free_path_along_worst_axis_1e-16_ohm_m2": 24.3}, "ground_state": {"method": "r²SCAN", "program": "dft", "energy_above_hull_meV_per_atom": 94, "magnetic_order": "none"}, "notes_on_the_results": {"notes": ["The plasma frequency is 4.15 eV in the ab plane and 3.58 along c, with a root mean square of 3.97. On their own k-mesh, these sums have 0.33 states per eV and atom at the Fermi level.", "The resistivity times λ is 19.2 × 10⁻¹⁶ Ω m² in the ab plane and 24.3 along c, with a harmonic mean of 20.7."]}, "run_times": {"this_property": ["r²SCAN single point with band energies, 21 runs (16 atoms, 5×5×5 k-mesh): from 11 s (bands at 32 k-points) to 3.8 min (bands at 1,489 k-points) on 16 vCPUs, summing to 20 min.", "BoltzTraP2, band interpolation and Boltzmann transport, 5 runs (16 atoms, 6 bands): from 5 s (85 irreducible k-points) to 13 s (1,313 irreducible k-points) on 4 vCPUs (AMD EPYC), summing to 35 s.", "BoltzTraP2, band interpolation and Boltzmann transport, 2 runs (16 atoms, 6 bands): 47 s (3,588 irreducible k-points) and 7.7 min (10,425 irreducible k-points) on 32 vCPUs.", "Together these used 9.8 vCPU-hours."]}}